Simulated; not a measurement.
{"formula": "MgFeIn4", "space_group": "Pmma", "property": "magnetic ground state among collinear orders", "method": {"name": "r²SCAN", "program": "dft", "known_error": "On metals of V to Ni other than oxides and halides in our tests, it told rightly whether a magnet has a net moment or is an antiferromagnet in 82 of 96, made strong magnets' net moments 14% too large on average, and gave moments to 13 of 22 that have no magnetic order. Its competing phases and elements may have used any of our builds. Put on one zero, their energies agreed within 0.13 meV per atom in nine of ten, but about one magnetic run in fifty ended in another state."}, "notes": ["The moments are spins alone, and a site's is that within a sphere whose radius is about 0.4 of its atom's shortest bond.", "r²SCAN puts the magnetic metals Cr, Fe and Co too low in energy beside many of their compounds, so one that has been made can seem unstable, most of all where that element is among its competing phases.", "Plain r²SCAN's moments in the antiferromagnetic metals that we tested were about right where the measured ones are large, but 1 to 2 μB too high where those are about 2 μB or less. Plain r²SCAN also gives moments, small or large, to many metals that have no magnetic order."], "caution": "Some of these results are doubtful; see the notes after them.", "structure": {"cell": {"a": 9.065, "b": 3.984, "c": 7.331}, "sites": [["Mg", "2e", 0.25, 0, 0.4296], ["Fe", "2e", 0.25, 0, 0.8138], ["In", "2a", 0, 0, 0], ["In", "2f", 0.25, 0.5, 0.0994], ["In", "4j", 0.0682, 0.5, 0.6796]], "relaxed_in": "r²SCAN", "starting_structure": "a guess, made by putting other elements into a known structure and scaling its cell"}, "values": {"magnetic_order": "antiferromagnetic", "kind_of_order_is_decided_in_this_method": true, "net_moment_μB_per_formula_unit": 0.0, "site_moments_μB": {"Fe": [2.44, -2.44]}, "list_of_orders": [{"order": "the ground state's order (spins opposed in none of the Fe–Fe pairs at 3.94 Å, all at 5.30 Å, all at 6.54 Å and none at 7.33 Å)", "energy_meV_per_magnetic_atom": -67}, {"order": "spins opposed in none of the Fe–Fe pairs at 3.94 Å, half at 5.30 Å, half at 6.54 Å and none at 7.33 Å", "energy_meV_per_magnetic_atom": -52}, {"order": "spins opposed in none of the Fe–Fe pairs at 3.94 Å, half at 5.30 Å, half at 6.54 Å and all at 7.33 Å", "energy_meV_per_magnetic_atom": -50}, {"order": "spins opposed in none of the Fe–Fe pairs at 3.94 Å, none at 5.30 Å, all at 6.54 Å and all at 7.33 Å", "energy_meV_per_magnetic_atom": -41}, {"order": "spins opposed in all of the Fe–Fe pairs at 3.94 Å, none at 5.30 Å, none at 6.54 Å and none at 7.33 Å", "energy_meV_per_magnetic_atom": -20}, {"order": "parallel spins", "energy_meV_per_magnetic_atom": 0}]}, "ground_state": {"method": "r²SCAN", "program": "dft", "energy_above_hull_meV_per_atom": 115}, "notes_on_the_results": {"notes": ["By their coarse meshes of k-points, the list's energies can be several meV off.", "The crystal's relaxation moved far from the starting structure.", "Spins are parallel out to 3.98 Å, and opposed in all of the Fe–Fe pairs at 5.29 Å and in all at 6.46 Å. The spins form alternating (100) layers, 4.5 Å apart.", "This is the lowest state found from 23 collinear starts. The list's distances and energies, per Fe, are from rougher runs with fewer k-points, on the structure relaxed from parallel spins. With the two compared states relaxed and with the full k-points, this state lies 72 meV per Fe below parallel spins. The list leaves out further states, from −17.6 up."]}}